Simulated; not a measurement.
{"formula": "Cu2InAlSe2S2", "space_group": "P1", "property": "effective masses", "method": {"name": "r²SCAN without spin–orbit coupling or phonons, as the bare bands' conductivity masses, averaged over each edge's carriers at 300 K", "program": "The DFT code and BoltzTraP2 26.3.1"}, "notes": ["A carrier's mass is the harmonic mean over directions.", "The distance to the next band is the least at one k-point, among the states within 0.1 eV of the edge.", "The remaining notes are on the crystal's structure and ground state.", "r²SCAN puts Cu's and Ag's filled d levels too high, so such a compound's gap is typically 0.6 to 1.1 eV too narrow, and can close."], "caution": "Some of these results are doubtful; see the notes after them.", "values": {"electron_mass_mₑ": 0.17, "electron_masses_by_direction_mₑ": {"at 18° from the normal to the ab plane": 0.19, "across that direction": 0.16}, "electron_density_of_states_mass_mₑ": 0.16, "effective_density_of_conduction_states_at_300_K_per_cm3": 1.6e+18, "conduction_bottom_at": "Γ", "distance_to_the_next_conduction_band_eV": 1.31, "hole_mass_mₑ": 0.95, "hole_masses_by_direction_mₑ": {"at 20° from [101]": 0.46, "at 9° from b": 1.3, "at 14° from [1−1−1]": 4.2}, "hole_density_of_states_mass_mₑ": 1.6, "effective_density_of_valence_states_at_300_K_per_cm3": 5.1e+19, "valence_top_at": "Γ", "distance_to_the_next_valence_band_eV": 0.04}, "structure": {"cell": {"a": 5.549, "b": 5.551, "c": 6.771, "alpha": 114.16, "beta": 113.85, "gamma": 89.99}, "sites": [["Cu", "1a", 0, 0, 0], ["Cu", "1a", 0.2832, 0.7797, 0.4997], ["In", "1a", 0.7431, 0.2795, 0.4994], ["Al", "1a", 0.5016, 0.5426, 0.9993], ["Se", "1a", 0.1521, 0.1461, 0.7635], ["Se", "1a", 0.8877, 0.4157, 0.2354], ["S", "1a", 0.3633, 0.8808, 0.2343], ["S", "1a", 0.6178, 0.6704, 0.7644]], "relaxed_in": "r²SCAN", "starting_structure": "a calculated one from the Open Quantum Materials Database"}, "ground_state": {"method": "r²SCAN", "program": "dft", "energy_above_hull_meV_per_atom": 42, "magnetic_order": "none"}, "notes_on_the_results": {"notes": ["The gap of these bands, 0.92 eV, is well under HSE06's with spin–orbit coupling, 1.72, so a light band's mass is probably too light."], "on_the_method": {"known_error": "These bands' gap is far from HSE06's, which our tests don't cover, and a light band's mass can then be off by a factor of two or more."}}, "run_times": {"this_property": ["r²SCAN single point with band energies, 5 runs (8 atoms, 150 k-points): from 10 s (bands at 170 k-points) to 28 s (bands at 320 k-points) on 16 vCPUs, summing to 93 s.", "BoltzTraP2, band interpolation and Boltzmann transport (8 atoms, 4 bands, 699 irreducible k-points): 19 s on 4 vCPUs (AMD EPYC).", "Together these used 26 vCPU-minutes."]}}